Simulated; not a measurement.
{"formula": "Rb2SF6", "space_group": "Fm-3m", "property": "refractive index and optical absorption", "method": {"name": "r²SCAN by independent particles, moved to HSE06's gap, without excitons, local fields, phonons or spin–orbit coupling", "program": "dft", "known_error": "In our tests on 54 crystals with direct gaps over 1.2 eV, it missed the refractive index measured below the gap by 3% on average, while Abbe numbers were about a quarter too high, and absorption near the edge was often only half the measured."}, "notes": ["The onsets rest on HSE06's gap, which is too narrow in such halides, and leave out excitons, which lower a real edge and so take back part of that error. In our tests on five, that gap lay from 1.5 eV under the measured edge of absorption to 0.3 above it.", "The remaining notes are on the crystal's structure and ground state.", "The gap of a halide in r²SCAN is typically 25 to 35% too narrow, by our tests."], "structure": {"cell": {"a": 8.519}, "sites": [["Rb", "8c", 0.25, 0.25, 0.25], ["S", "4a", 0, 0, 0], ["F", "24e", 0.2185, 0, 0]], "relaxed_in": "r²SCAN", "starting_structure": "a calculated one, made by putting other elements into a structure from the Materials Project or the Crystallography Open Database and relaxing it with the learned potential PET-OMat"}, "values": {"refractive_index_at_long_wavelengths": 1.61, "electronic_permittivity": 2.6, "refractive_index_at_589_nm": 1.64, "abbe_number": 27, "onset_of_direct_absorption_at_1_per_μm_eV": 5.2, "onset_above_band_gap_eV": 0.11, "onset_of_direct_absorption_at_10_per_μm_eV": 5.23, "direct_absorption_at_589_nm_per_μm": 0, "efficiency_of_an_ideal_solar_cell_0.5_μm_thick_by_direct_absorption_percent": 0.0}, "ground_state": {"method": "r²SCAN", "program": "dft", "energy_above_hull_meV_per_atom": 69, "magnetic_order": "none"}, "notes_on_the_results": {"notes": ["Every transition is moved up by 1.00 eV, which makes the least direct gap 5.20 eV, as in HSE06. The band gap in HSE06 is 5.10 eV, and without phonons nothing is absorbed between the two.", "The transition across r²SCAN's least direct gap, at L, is allowed: its Kane energy 2|p|²/m is 1.25 eV, as a mean over polarisations.", "Up to 12 eV, the mean ε₂, smoothed by 0.1 eV, has peaks of 8.0 at 5.7 eV, 1.5 at 8.5 eV and 7.8 at 10.0 eV."]}, "run_times": {"this_property": ["HSE06 single point with band energies (9 atoms, 3×3×3 k-mesh, bands at 4 k-points): 9 s on 16 vCPUs (Intel Xeon).", "r²SCAN single point with independent-particle optics (9 atoms, 5×5×5 k-mesh, 65 bands, k·p interpolation between the k-points): 13 s on 4 vCPUs (Intel Xeon).", "r²SCAN single point with independent-particle optics (9 atoms, 5×5×5 k-mesh, 1 k-point for the optics, 18 empty bands): 5 s on 4 vCPUs (Intel Xeon).", "Together these used 3.6 vCPU-minutes."]}}